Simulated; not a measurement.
{"formula": "FeGeOSe", "space_group": "Pca2_1", "property": "magnetic ground state among collinear orders", "method": {"name": "r²SCAN+rVV10", "program": "dft", "known_error": "On insulators without a U in our tests, it told rightly whether a magnet has a net moment or is an antiferromagnet in 124 of 135, missed measured ordered moments by 0.4 μB on average, and gave an order to 9 of 22 that really have none. Its competing phases and elements may have used any of our builds. Put on one zero, their energies agreed within 0.13 meV per atom in nine of ten, but about one magnetic run in fifty ended in another state."}, "notes": ["The moments are spins alone, and a site's is that within a sphere whose radius is about 0.4 of its atom's shortest bond.", "Without a U, the gap in r²SCAN+rVV10 of a compound with moments on an open d shell can be several times too narrow."], "caution": "Some of these results are doubtful; see the notes after them.", "structure": {"cell": {"a": 5.726, "b": 8.923, "c": 5.711}, "sites": [["Fe", "4a", 0.0874, 0.049, 0], ["Ge", "4a", -0.0034, 0.6829, 0.1286], ["O", "4a", 0.0878, 0.0997, 0.6708], ["Se", "4a", 0.0656, 0.7166, 0.6871]], "relaxed_in": "r²SCAN+rVV10", "starting_structure": "a calculated one from the Open Quantum Materials Database"}, "values": {"magnetic_order": "antiferromagnetic", "kind_of_order_is_decided_in_this_method": true, "net_moment_μB_per_formula_unit": 0.0, "site_moments_μB": {"Fe": [3.14, -3.14], "O": [0.05, -0.05], "Se": [0.04, -0.04]}, "list_of_orders": [{"order": "the ground state's order (spins opposed in none of the Fe–Fe pairs at 2.97 Å, all at 3.19 Å and all at 8.58 Å)", "energy_meV_per_magnetic_atom": -27}, {"order": "spins opposed in none of the Fe–Fe pairs at 2.97 Å, all at 3.19 Å and none at 8.58 Å", "energy_meV_per_magnetic_atom": -26}, {"order": "spins opposed in none of the Fe–Fe pairs at 2.97 Å, half at 3.19 Å and all at 8.58 Å", "energy_meV_per_magnetic_atom": -13.8}, {"order": "spins opposed in none of the Fe–Fe pairs at 2.97 Å, half at 3.19 Å and none at 8.58 Å", "energy_meV_per_magnetic_atom": -12.2}, {"order": "parallel spins", "energy_meV_per_magnetic_atom": 0}, {"order": "spins opposed in all of the Fe–Fe pairs at 2.97 Å, all at 3.19 Å and none at 8.58 Å", "energy_meV_per_magnetic_atom": 21}]}, "ground_state": {"method": "r²SCAN+rVV10", "program": "dft", "energy_above_hull_meV_per_atom": 224}, "notes_on_the_results": {"notes": ["By their coarse meshes of k-points, the list's energies can be several meV off.", "The crystal's relaxation moved far from the starting structure.", "Spins are parallel out to 2.99 Å, and opposed in all of the Fe–Fe pairs at 3.15 Å and in all at 3.41 Å. The spins form alternating (012) layers, 2.7 Å apart.", "This is the lowest state found from 17 collinear starts. The list's distances and energies, per Fe, are from rougher runs with fewer k-points, on the structure relaxed from parallel spins. With the two compared states relaxed and with the full k-points, this state lies 38 meV per Fe below parallel spins. The list leaves out further states, from −2.4 up."]}}